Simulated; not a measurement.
{"formula": "Ca2GaIrO6", "space_group": "P2_1/c", "property": "lattice thermal conductivity", "of": {"temperature_K": 300}, "method": {"name": "the phonons' Boltzmann equation with three-phonon, four-phonon and isotope scattering but none by spins, and wave-like tunnelling between branches, on forces from r²SCAN", "program": "The DFT code, phono3py 4.13 and FourPhonon 1.3, with our own scripts for the force constants", "known_error": "Our test against measurement left out runs that failed such a check."}, "notes": ["The crystal is taken as perfectly ordered, and any mixing of its elements on one kind of site, as in a solid solution, would usually lower the conductivity, and greatly if their masses differ widely.", "An element's sites are numbered in the order in which the structure lists them.", "Wavevectors q are in the reciprocal axes of the conventional cell.", "The values leave out spin–orbit coupling.", "The remaining notes are on the crystal's structure and ground state.", "The magnetic orders were compared without spin–orbit coupling, which is strong on Ir, and can change which is lowest.", "r²SCAN can choose the wrong magnetic order, or give one to a crystal that really has none."], "caution": "Some of these results are doubtful; see the notes after them.", "structure": {"cell": {"a": 5.357, "b": 5.471, "c": 9.36, "beta": 125.3}, "sites": [["Ca", "4e", 0.2593, 0.0529, 0.7476], ["Ga", "2a", 0, 0, 0], ["Ir", "2d", 0.5, 0, 0.5], ["O", "4e", 0.1578, 0.0234, 0.247], ["O", "4e", 0.2498, 0.7072, 0.0489], ["O", "4e", 0.3481, 0.21, 0.0431]], "relaxed_in": "r²SCAN", "starting_structure": "a calculated one from the Alexandria database"}, "values": {"conductivity_W_per_m_K": null}, "ground_state": {"method": "r²SCAN", "program": "dft", "energy_above_hull_meV_per_atom": 29, "magnetic_order": "antiferromagnetic"}, "notes_on_the_results": {"notes": ["The conductivity isn't settled, since the fitted force constants miss the cubic forces by 32.1%, where the limit is 25%. That is a failure of the fit, which in a magnet or a metal can come of the electrons changing their state as the atoms move.", "The solution itself came to 5.82 W/(m K), as a mean over directions. That and the figures below may be far off, and count as no values. The force constants were fitted to the forces in 36 randomly displaced supercells, without the long-range forces of Born charges, for which the crystal's gap in r²SCAN is too narrow.", "By direction, the solution came to 5.18 W/(m K) along a, 5.69 along b and 6.13 along c, and its principal values are 5.18, 5.69 and 6.58. The lowest lies 1° from a.", "The forces are those of the antiferromagnetic state that was calculated, at 0 K. Its spins then have less symmetry than the crystal, so the fit averages the force constants over their domains, and misses the harmonic forces by 4.6%. Heat that the spins carry is left out, and so is their scattering of phonons. That scattering would lower the lattice's part, above all where the spins are disordered. In our test at 300 K, MnF₂, MnO and MnTe, and NiO and Fe₂O₃ with a U, came out at 0.7 to 1.4 times their measured conductivities, but Cr₂O₃ at 3.4 times.", "The heat capacity is 2.94 MJ/(m³ K). In displacements as large as classical thermal motion's, the cubic forces are 17% of the harmonic ones. The strongest bonds set that figure, which says little of a loosely held atom. Over all the modes, most of which carry little heat, the phonons' widths are on average 2.2% of their frequencies. Four-phonon collisions make 6% of the scattering of those that carry the heat.", "Half of the heat is carried by phonons below 75 cm⁻¹, and nine tenths below 190, in a spectrum that reaches 751 and whose widest gap runs from 656 to 717. Half is carried by free paths of over 31 nm, in modes that hold 0.70% of the heat capacity. Half is carried by phonons that are faster than 3.2 km/s, and half by those that live longer than 7.5 ps. These medians follow whichever modes still carry the heat, so more scattering can raise them.", "By frequency, in steps of 50 cm⁻¹ from zero, the shares of the heat are 25, 44, 15, 7, 3 and 2%, with 4% above 300. By branch, counted from the lowest at each wavevector, the first 6 carry 20, 24, 27, 4, 4 and 2%, and the other 54 together 18%.", "These are the 8 modes with the largest shares of the heat on this mesh of 315 wavevectors, each with its number of equivalent wavevectors, its frequency, speed and lifetime, and their joint share: branch 3 at q = (0, 1/7, 1/5), ×4, 82 cm⁻¹, 6.2 km/s, 16 ps, 4.1%; branch 3 at q = (1/9, 0, −2/9), ×2, 54 cm⁻¹, 6.2 km/s, 26 ps, 3.9%; branch 3 at q = (1/9, 0, −1/45), ×2, 49 cm⁻¹, 6.1 km/s, 28 ps, 3.8%; branch 2 at q = (0, 1/7, 0), ×2, 34 cm⁻¹, 3.8 km/s, 49 ps, 3.2%; branch 3 at q = (0, 0, 1/5), ×2, 58 cm⁻¹, 6.5 km/s, 18 ps, 3.0%; branch 3 at q = (0, 1/7, 0), ×2, 57 cm⁻¹, 6.2 km/s, 15 ps, 2.7%; branch 1 at q = (0, 0, 1/5), ×2, 31 cm⁻¹, 3.5 km/s, 51 ps, 2.4%; branch 3 at q = (1/9, 1/7, −2/9), ×4, 80 cm⁻¹, 6.2 km/s, 7.5 ps, 2.0%. The modes nearest Γ also stand for the longer waves that the mesh misses, so their shares, and those of the lowest frequencies, depend on the mesh.", "It would be 6% higher without four-phonon scattering, the same with one isotope of each element, and the same by relaxation times. Tunnelling between modes gives 9% of it, or 0.52 W/(m K), which is left out of the shares of the heat above. Our own correction for the longest sound waves, which phono3py's mesh samples poorly, gives 15% of the conductivity. In grains of 100 nm, whose walls scatter every phonon, it is 4.17 W/(m K), or 72% as much. That includes 0.52 W/(m K) of tunnelling, which was calculated again with the walls' scattering added to the modes' widths. Of the heat in those grains, tunnelling aside, half is carried below 88 cm⁻¹ and nine tenths below 218, and the lowest three branches carry 61%. With tunnelling, the conductivity within such a grain is 3.83 W/(m K) along a, 4.15 along b and 4.28 along c. Tunnelling isn't calculated again for the mean values without four-phonon scattering and with one isotope of each element, but is held at 0.52 W/(m K).", "By the fitted force constants, the lowest optical mode at Γ is 104 cm⁻¹, with 52% of its kinetic energy on Ir, 19% on O (10% on O2), 17% on Ca and 11% on Ga; and the lowest mode of the waves that double the cell, at q = (0, 0, 1/2), is 72 cm⁻¹, moving the atoms mostly along a, with 45% of its kinetic energy on Ir, 20% on O, 18% on Ga and 17% on Ca. A mode can be low because its atoms are heavy, so these shares needn't show which atom is held most loosely.", "A separate calculation of its harmonic spectrum, by frozen waves, found no imaginary mode at its own wavevectors.", "The remaining notes are on the crystal's structure and ground state.", "The ground state's band edges weren't searched for again with spin–orbit coupling, so its gap with that may be too wide.", "Without a U, the gap in r²SCAN of a compound with moments on an open d shell can be several times too narrow.", "By the formula's charges, its Ir has four 5d electrons, and in an octahedron spin–orbit coupling usually leaves such an ion with no moment (J = 0). So the real crystal may well have no moments on Ir, and no order of them. In our tests K₂OsBr₆ and Ba₂YIrO₆ kept their moments even with the coupling, though both are really non-magnetic (Warzanowski et al., doi:10.1103/PhysRevB.108.125120, 2023; and Hammerath et al., arXiv:1707.06027, 2017)."]}, "run_times": {"this_property": ["Drawing of randomly displaced supercells: 4 s on 4 vCPUs (Intel Xeon).", "r²SCAN single point, 38 runs (spin-polarised): from 3.6 min (120 atoms, 12 k-points) to 44 min (200 atoms, 16 k-points) on 16 vCPUs (Intel Xeon), summing to 8.9 h.", "r²SCAN single point, 2 runs (200 atoms, 40 k-points, spin-polarised): 29 to 40 min each on 32 vCPUs (Intel Xeon).", "phono3py and FourPhonon, phonon Boltzmann transport with three-phonon scattering and randomly sampled four-phonon processes, after a fit of force constants to given forces (20 atoms, 315 three-phonon q-points): 4.8 min on 16 vCPUs (AMD EPYC).", "Together these used 180 vCPU-hours."]}}